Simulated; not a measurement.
{"formula": "Y2CoAl8", "space_group": "P4/mmm", "property": "optical response and colour of a metal", "method": {"name": "r²SCAN", "program": "dft", "known_error": "In our tests on 21 metals, its reflectance near 633 nm missed the measured one by 4 percentage points in the median, but by 19 to 28 in copper, TiN and AuAl₂, and in an earlier test by 38 in VN."}, "notes": ["The spectrum is that of independent particles, without local fields or spin–orbit coupling. The free electrons' damping isn't calculated, but taken as 0.1 eV. The transitions between bands are smeared by 0.1 eV, and their lifetimes, which would smooth peaks and dips, are left out.", "A reflectance is a flat surface's at normal incidence, and the colour is that of its mirror reflection in daylight. They and ε are means over polarisations. The film is free-standing and has that mean ε, and the sunlight is AM1.5G. The sphere is far smaller than the wavelength, and a value for a range is a mean over photon energy.", "The lowest plasmon is taken as the first energy at which ε₁ rises through zero with an ε₂ under 2, or under 5 if that zero is sharp. The strongest peak of energy loss can lie far higher. Over 8 eV ε₁ often grazes zero, so the plasmon can be many eV wide, and another zero could have counted. Its energy hasn't been tested against measurement.", "The remaining notes are on the crystal's structure and ground state.", "r²SCAN puts the magnetic metals Cr, Fe and Co too low in energy beside many of their compounds, so one that has been made can seem unstable, most of all where that element is among its competing phases."], "values": {"unscreened_plasma_energy_of_free_electrons_eV": 4.52, "least_unscreened_plasma_energy_over_polarisations_eV": 2.73, "polarisation_of_plasmon_and_onset": "across c", "lowest_plasmon_eV": 15.51, "interband_onset_eV": null, "reflectance_percent": {"450 nm": 55, "550 nm": 56, "633 nm": 55, "650 nm": 54}, "permittivity_at_633_nm": {"ε1": 6.1, "ε2": 25}, "interband_ε2": {"0.5 eV": 26, "0.75 eV": 21, "1 eV": 28, "1.25 eV": 27, "1.5 eV": 24, "2 eV": 25, "3 eV": 20, "5 eV": 9.4}, "colour_CIELAB": {"L*": 79, "a*": -1, "b*": 1, "C*": 1}, "sunlight_absorbed_by_an_opaque_piece_percent": 43, "daylight_through_a_10_nm_film_percent": 17, "width_of_hyperbolic_range_eV": 0.0, "absorption_of_a_small_sphere_in_water_um2_per_um3": {"400 to 700 nm": 11, "700 to 1350 nm": 5.1}, "mean_interband_ε2_from_800_to_2500_nm": 25}, "structure": {"cell": {"a": 4.201, "c": 11.095}, "sites": [["Y", "2g", 0, 0, 0.3066], ["Co", "1a", 0, 0, 0], ["Al", "2e", 0, 0.5, 0.5], ["Al", "2h", 0.5, 0.5, 0.3051], ["Al", "4i", 0, 0.5, 0.1155]], "relaxed_in": "r²SCAN", "starting_structure": "a calculated one from the Alexandria database"}, "ground_state": {"method": "r²SCAN", "program": "dft", "energy_above_hull_meV_per_atom": 19, "magnetic_order": "none"}, "notes_on_the_results": {"notes": ["The free electrons' plasma energy is 4.52 eV (5.2 across c and 2.7 along c). The plasmon is given for light polarised across c, where the crystal conducts best. That polarisation's ε₁ first rises through zero at 1.05 eV, but with an ε₂ of 20 that is too damped to count as a plasmon. The lowest zero that is sharp, or has little loss, is the plasmon at 15.51 eV.", "Up to 8 eV, the mean ε₂ of the transitions between bands has a local peak of 30 at 1.1 eV. For light polarised across c, the ε₂ of the transitions between bands is already over 1 at 0.3 eV, the lowest energy that is looked at, so no onset is given. A clear window, in which it stays under 1 just above the plasmon, is looked for only where the plasmon lies under 5 eV.", "At 633 nm, depending on the polarisation, it reflects 56% across c and 52% along c, a contrast of 4 points.", "The absorption of a small sphere of it in water has no strong, clear peak between 0.5 and 5 eV, but rises to 56 μm² per μm³ by 5 eV. The sphere's plasmon needs ε₁ near −3.5 and a small ε₂.", "From 0.33 eV to 1.05 eV, ε₁ is negative for one polarisation and positive for another, and that is the widest of several such stretches. But to count as hyperbolic it has to be larger in size than ε₂ in both, and no such range is 0.05 eV wide. Within that stretch it comes nearest at 0.82 eV, where ε is −13 + 21i across c and 20 + 33i along c."]}, "run_times": {"this_property": ["r²SCAN single point with independent-particle optics (11 atoms, 300 k-points, 73 empty bands): 4.7 min on 4 vCPUs (Intel Xeon 6975P-C)."]}}